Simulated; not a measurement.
{"formula": "HoHP4O12", "space_group": "P2_1/c", "property": "effective masses", "method": {"name": "r²SCAN without spin–orbit coupling or phonons, as the bare bands' conductivity masses, averaged over each edge's carriers at 300 K", "program": "Our DFT code and BoltzTraP2 26.3.1"}, "notes": ["A carrier's mass is the harmonic mean over directions.", "The distance to the next band is the least at one k-point, among the states within 0.1 eV of the edge.", "A density-of-states mass gives the effective density of states at 300 K, and can lie under the conductivity mass where a band isn't parabolic.", "Real 4f levels, which are left out, can lie within the gap, and then take the place of a band edge.", "Values are capped at 50 mₑ. A heavier mass is only rough, and the interpolation's noise can make it far too light.", "Coordinates of k are in the reciprocal axes of the conventional cell.", "The remaining notes are on the crystal's structure and ground state.", "Ho is calculated as trivalent, with its 4f electrons held in the core, so their moment and levels are left out. Its PAW file is pslibrary's, regenerated with an added f projector that was set by agreement with VASP.", "The gap in r²SCAN is usually too narrow, but the 4f levels that are left out, above all Pr's and Tb's, can really lie inside a wide gap, and make the real one narrower still."], "caution": "Some of these results are doubtful; see the notes after them.", "values": {"electron_mass_mₑ": 0.55, "electron_masses_by_direction_mₑ": {"along b": 0.54, "at 7° from the normal to the bc plane": 0.55, "at 7° from c": 0.57}, "electron_density_of_states_mass_mₑ": 0.55, "effective_density_of_conduction_states_at_300_K_per_cm3": 1e+19, "conduction_bottom_at": "Γ", "distance_to_the_next_conduction_band_eV": 0.78, "hole_mass_mₑ": 47, "hole_masses_by_direction_mₑ": {"at 5° from c": 31, "along b": 49, "at 5° from the normal to the bc plane": "over 50"}, "hole_density_of_states_mass_mₑ": 20, "effective_density_of_valence_states_at_300_K_per_cm3": 2.3e+21, "valence_top_at": "near k = (0.44, 0.37, 0.03)", "distance_to_the_next_valence_band_eV": 0.0}, "structure": {"cell": {"a": 13.639, "b": 7.121, "c": 9.607, "beta": 101.23}, "sites": [["Ho", "4e", 0.2303, 0.0564, 0.0604], ["H", "4e", 0.2893, 0.6373, 0.9444], ["P", "4e", 0.095, 0.1042, 0.713], ["P", "4e", 0.1125, 0.714, 0.7944], ["P", "4e", 0.3986, 0.152, 0.8106], ["P", "4e", 0.4009, 0.6782, 0.1254], ["O", "4e", 0.0143, 0.6776, 0.8564], ["O", "4e", 0.0825, 0.6174, 0.1862], ["O", "4e", 0.1162, 0.1408, 0.8687], ["O", "4e", 0.1354, 0.5502, 0.7098], ["O", "4e", 0.1642, 0.1735, 0.6233], ["O", "4e", 0.1913, 0.726, 0.4182], ["O", "4e", 0.3338, 0.6841, 0.6738], ["O", "4e", 0.3369, 0.0799, 0.9096], ["O", "4e", 0.3542, 0.5744, 0.9876], ["O", "4e", 0.3586, 0.2093, 0.1998], ["O", "4e", 0.4437, 0.5249, 0.2385], ["O", "4e", 0.4998, 0.7303, 0.5937]], "relaxed_in": "r²SCAN", "starting_structure": "a measured one from the Crystallography Open Database"}, "ground_state": {"method": "r²SCAN", "program": "our DFT code", "energy_above_hull_meV_per_atom": 0, "magnetic_order_without_4f_moments": "none"}, "notes_on_the_results": {"notes": ["Holes, whose edge lies at a point near k = (0.44, 0.37, 0.03): 30.6 mₑ at 5° from c, 49.2 along b and 96 at 5° from the normal to the bc plane, with a harmonic mean of 47.3. Their density-of-states mass, with all bands and valleys, is 20.5 mₑ. At the edge's own wavevector, the next band lies 0.02 eV lower. Among the states within 0.1 eV of the edge, that vertical distance falls to zero.", "A check of the slopes at some points suggests that the interpolation makes the holes about 10% too heavy."], "on_the_method": {"known_error": "We have no test on bands as narrow as its holes', whose masses depend strongly on the functional, and whose real carriers often hop as small polarons."}}, "run_times": {"this_property": ["Our DFT code, r²SCAN single point with band energies, 6 runs (72 atoms, 12 k-points): from 12 s (bands at 1 k-point) to 3.9 min (bands at 320 k-points) on 16 vCPUs (AMD EPYC), summing to 10 min.", "BoltzTraP2, band interpolation and Boltzmann transport (72 atoms, 13 bands, 252 irreducible k-points): 4 s on 4 vCPUs (AMD EPYC).", "Together these used 2.7 vCPU-hours."]}}